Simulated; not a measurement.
{"formula": "GeVSe3", "space_group": "P2_1/m", "property": "orbital make-up of the electronic states", "method": {"name": "r²SCAN+rVV10, with Löwdin's projections of the states", "program": "our DFT code", "known_error": "In our tests on 61 crystals, our DFT code and VASP agreed within 0.05 eV on a centre and 1 point on a share nine times in ten, but another choice of orbitals often changes a share by 10 to 60% of itself, and typically moves a centre by 0.1 eV, or by 0.3 for an early metal's d and 0.7 for a metal's p."}, "notes": ["Our DFT code projects the states on free atoms' orbitals, made orthogonal by Löwdin's method, and our own script averages over energy, so counts and shares are approximate.", "A shell's centre is the mean energy of the middle 80% of its filled states, over all its element's atoms, and its marks are the means around their 10% and 90% points. Its count includes its share of the bonds, so a formally empty shell has one too.", "Energies are from the Fermi level, and states are counted down to −17 eV. A shell may have gaps between its marks, so its centre is a mean and needn't be a level. Weight in a distant band can pull a mark far out, and the centre too.", "Densities of states are of both spins, and are converged to about 5%, except beside narrow peaks and in dips. Those at the Fermi level are averaged over about 0.1 eV, so beside a steep edge they take in its tail.", "The rest of the states lies in shells that aren't named, such as most elements' outer s, or in no orbital, as between the atoms. Most metals' empty p shells aren't projected on, so their neighbours' counts and shares take in part of that weight.", "These states are calculated without spin–orbit coupling, which would split Se 4p.", "The remaining notes are on the crystal's structure and ground state.", "r²SCAN+rVV10 can give a metal moments that are too large, or that the real one lacks, and can choose the wrong order."], "caution": "The crystal's structure or ground state is in some doubt; see the notes after the results.", "structure": {"cell": {"a": 6.62, "b": 3.568, "c": 9.182, "beta": 89.9}, "sites": [["Ge", "2e", 0.0672, 0.25, 0.2938], ["V", "2e", 0.4291, 0.25, 0.6631], ["Se", "2e", 0.1178, 0.25, 0.8346], ["Se", "2e", 0.4106, 0.25, 0.181], ["Se", "2e", 0.7456, 0.25, 0.4938]], "relaxed_in": "r²SCAN+rVV10", "starting_structure": "a calculated one from the Alexandria database"}, "values": {"filled_shells": {"Ge 4s": {"electrons_per_atom": 1.6, "centre_eV": -7.91, "lower_mark_eV": -13.9, "upper_mark_eV": -1.3}, "Ge 4p": {"electrons_per_atom": 2.1, "centre_eV": null, "lower_mark_eV": null, "upper_mark_eV": -1.4}, "V 3d": {"electrons_per_atom": 3.7, "centre_eV": -1.68, "lower_mark_eV": -4.6, "upper_mark_eV": -0.3}, "Se 4p": {"electrons_per_atom": 4.4, "centre_eV": -3.07, "lower_mark_eV": -5.9, "upper_mark_eV": -1.2}}, "states_at_the_fermi_level_per_eV_per_atom": 0.084, "mean_states_per_eV_per_atom_in_ranges_from_the_fermi_level": {"−1.5 to 0 eV": 0.55, "−0.3 to 0 eV": 0.43, "0 to 0.3 eV": 0.092, "0 to 1.5 eV": 0.27}, "shares_at_the_fermi_level_percent": {"V 3d": 55, "Se 4p": 34, "Ge 4p": 4, "Ge 4s": 4, "the rest": 3}, "states_at_the_fermi_level_per_eV_per_atom_of_its_element": {"Ge 4s": 0.018, "Ge 4p": 0.018, "V 3d": 0.23, "Se 4p": 0.048}}, "ground_state": {"method": "r²SCAN+rVV10", "program": "our DFT code", "energy_above_hull_meV_per_atom": 47, "magnetic_order": "antiferromagnetic"}, "notes_on_the_results": {"notes": ["Part of Ge 4p lies far down, among the s bands, which pull its lower mark down to −13.5 eV, and can pull its centre too, which comes out at −5.41 eV, so neither is given as a value.", "Within 1.5 eV of the Fermi level the density of states, per eV and atom and averaged over about 0.1 eV, is highest (0.94) at −0.35 eV. It stays above half of that from −1.03 to −0.18 eV. Within 1.5 eV of the Fermi level it is lowest (0.060) at +0.10 eV.", "The remaining notes are on the crystal's structure and ground state.", "The ground state's bands, in r²SCAN+rVV10, touch or overlap only slightly, and that functional can close a real gap."]}, "run_times": {"this_property": ["Our DFT code, r²SCAN+rVV10 single point with density of states (10 atoms, 240 k-points, 1,260-point k-mesh for the density of states, spin-polarised): 4.5 min on 16 vCPUs (Intel Xeon)."]}}